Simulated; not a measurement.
{"formula": "CaAu2Zn6", "space_group": "P4/mmm", "property": "optical response and colour of a metal", "method": {"name": "r²SCAN", "program": "dft", "known_error": "In our tests on 21 metals, its reflectance near 633 nm missed the measured one by 4 percentage points in the median, but by 19 to 28 in copper, TiN and AuAl₂, and in an earlier test by 38 in VN."}, "notes": ["The spectrum is that of independent particles, without local fields or spin–orbit coupling. The free electrons' damping isn't calculated, but taken as 0.1 eV. The transitions between bands are smeared by 0.1 eV, and their lifetimes, which would smooth peaks and dips, are left out.", "A reflectance is a flat surface's at normal incidence, and the colour is that of its mirror reflection in daylight. They and ε are means over polarisations. The film is free-standing and has that mean ε, and the sunlight is AM1.5G. The sphere is far smaller than the wavelength, and a value for a range is a mean over photon energy. The dip is the lowest clear local minimum from 390 to 750 nm, and its place is only rough.", "r²SCAN puts the filled d bands of Au too high, so any transitions from them begin too low, in a true metal by some tenths of an eV.", "The lowest plasmon is taken as the first energy at which ε₁ rises through zero with an ε₂ under 2, or under 5 if that zero is sharp. The strongest peak of energy loss can lie far higher. Over 8 eV ε₁ often grazes zero, so the plasmon can be many eV wide, and another zero could have counted. Its energy hasn't been tested against measurement."], "structure": {"cell": {"a": 4.017, "c": 9.639}, "sites": [["Ca", "1a", 0, 0, 0], ["Au", "2h", 0.5, 0.5, 0.1416], ["Zn", "1b", 0, 0, 0.5], ["Zn", "1d", 0.5, 0.5, 0.5], ["Zn", "4i", 0, 0.5, 0.3158]], "relaxed_in": "r²SCAN", "starting_structure": "a calculated one from the Alexandria database"}, "values": {"unscreened_plasma_energy_of_free_electrons_eV": 7.18, "least_unscreened_plasma_energy_over_polarisations_eV": 6.09, "polarisation_of_plasmon_and_onset": "across c", "lowest_plasmon_eV": 11.56, "interband_onset_eV": null, "reflectance_percent": {"450 nm": 74, "550 nm": 63, "633 nm": 79, "650 nm": 79}, "permittivity_at_633_nm": {"ε1": -19, "ε2": 16}, "dip_in_reflectance": {"wavelength_nm": 530, "reflectance_percent": 62}, "interband_ε2": {"0.5 eV": 85, "0.75 eV": 73, "1 eV": 42, "1.25 eV": 26, "1.5 eV": 21, "2 eV": 15, "3 eV": 8.8, "5 eV": 2.8}, "plasmonic_quality_−ε1/ε2_at_633_nm": 1.2, "colour_CIELAB": {"L*": 86, "a*": 11, "b*": -4, "C*": 12}, "sunlight_absorbed_by_an_opaque_piece_percent": 21, "daylight_through_a_10_nm_film_percent": 24, "width_of_hyperbolic_range_eV": 0.0, "absorption_of_a_small_sphere_in_water_um2_per_um3": {"400 to 700 nm": 12, "700 to 1350 nm": 2.4}, "mean_interband_ε2_from_800_to_2500_nm": 47}, "ground_state": {"method": "r²SCAN", "program": "dft", "energy_above_hull_meV_per_atom": 62, "magnetic_order": "none"}, "notes_on_the_results": {"notes": ["The free electrons' plasma energy is 7.18 eV (7.7 across c and 6.1 along c). The plasmon is given for light polarised across c, where the crystal conducts best. With the transitions between bands, the lowest plasmon lies at 11.56 eV, where that polarisation's ε₁ rises through zero and ε₂, with the free electrons' part, is 1.1.", "Up to 8 eV, the mean ε₂ of the transitions between bands has a local peak of 19 at 2.5 eV. For light polarised across c, the ε₂ of the transitions between bands is already over 1 at 0.3 eV, the lowest energy that is looked at, so no onset is given. A clear window, in which it stays under 1 just above the plasmon, is looked for only where the plasmon lies under 5 eV.", "At 633 nm, depending on the polarisation, it reflects 82% across c and 74% along c, a contrast of 8 points.", "Between 0.5 and 5 eV, a small sphere of it in water absorbs with its most prominent peak at 2.21 eV, where its cross-section for each volume is 17 μm² per μm³ and ε is −6.7 + 9.8i for the polarisation that absorbs most. By 5 eV that cross-section has risen further, to 182. The sphere's plasmon needs ε₁ near −3.5 and a small ε₂."]}, "run_times": {"this_property": ["r²SCAN single point with independent-particle optics (9 atoms, 384 k-points, 192-point k-mesh for the optics, 115 bands, k·p interpolation between the k-points): 70 s on 4 vCPUs (AMD EPYC)."]}}